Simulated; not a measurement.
{"formula": "Zn3BeO4", "space_group": "I-42m", "property": "second-order optical susceptibility", "method": {"name": "r²SCAN perturbation theory to third order, for the electrons at low frequency with the ions held", "program": "The DFT code, with our own scripts for the figures over directions", "known_error": "In our tests on 17 crystals with gaps over 1.5 eV in r²SCAN, a main entry was typically 15% from the one measured with infrared light and at worst 3 times it, in NaNO₂, and small entries were far rougher."}, "notes": ["The response has local fields but no excitons, and keeps r²SCAN's own gap, which is about 2.1 eV on its k-mesh, though a mesh can miss the band edges.", "d is half of χ⁽²⁾, in Voigt's notation with x, y and z along a, b and c. Symmetry, and Kleinman's at low frequency, gives the entries that aren't listed, and all change sign in the inverted crystal.", "A powder's d is Kurtz and Perry's root mean square over orientations, which ignores phase matching. The largest d is a size, without its sign.", "A direction in square brackets is a lattice vector's.", "r²SCAN can make the gap of an oxide of Zn far too narrow and the electrons' response too large, as in our tests it made ZnO's d₃₃ three times what Zu et al. (arXiv:2304.14532) measured.", "The remaining notes are on the crystal's structure and ground state.", "The gap of an oxide of Zn, Cd, In or tetravalent Sn in r²SCAN is often half the real one."], "caution": "The crystal's structure or ground state is in some doubt; see the notes after the results.", "values": {"powder_d_pm_per_V": 4.3, "largest_d_with_pump_and_harmonic_polarised_alike_pm_per_V": 5.88, "light_polarised_for_that_d": "along [221]", "d_pm_per_V": {"d14": 5.09}, "refractive_indices_for_light_polarised": {"across c": 1.973, "along c": 1.972}, "miller_ratio_pm_per_V": 0.178}, "structure": {"cell": {"a": 4.375, "c": 8.617}, "sites": [["Zn", "2a", 0, 0, 0], ["Zn", "4d", 0, 0.5, 0.25], ["Be", "2b", 0, 0, 0.5], ["O", "8i", 0.2196, 0.2196, 0.3884]], "relaxed_in": "r²SCAN", "starting_structure": "a calculated one from the Materials Project"}, "ground_state": {"method": "r²SCAN", "program": "dft", "energy_above_hull_meV_per_atom": 39, "magnetic_order": "none"}, "notes_on_the_results": {"notes": ["Miller's ratio is the powder's d over the cube of the mean linear susceptibility. The run bounds its own numerical error at 0.01 pm/V in an entry of d.", "The remaining notes are on the crystal's structure and ground state.", "Another structure of this formula, one from Alexandria in space group Pmn2_1, lies 16 meV per atom below the crystal."]}, "run_times": {"this_property": ["r²SCAN DFPT Raman tensors and χ⁽²⁾ with their ground state (8 atoms, 6×6×6 k-mesh, further k-points of its own for the field's response): 52 s on 16 vCPUs (AMD EPYC)."]}}